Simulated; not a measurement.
{"formula": "C5H11GdO8", "space_group": "P2_1/m", "property": "electric field gradients and quadrupole couplings", "method": {"name": "r²SCAN+rVV10", "program": "dft", "known_error": "In our tests on 74 crystals, none a known magnet or with a U, 83 quadrupole couplings lay typically 10% from the measured ones, but small ones can be far off, and in four salts with nearly degenerate d orbitals Fe's Mössbauer splittings were mostly 1.6 to 3 times too large."}, "notes": ["The gradients are for atoms at rest. Vzz is the tensor's principal value of largest size. A coupling is the size of eQVzz/h, for the isotope's tabulated quadrupole moment Q (Stone, IAEA, INDC(NDS)-0833, 2021). A site's number counts its element's sites in the structure's order.", "Spin–orbit coupling is left out, which can move the gradients at and beside Gd. In our tests it moved some heavy elements' by next to nothing, and Bi's in Bi₂Se₃ by over half.", "The gradient at Gd is less sure than the known error says: in our tests on three metals, Gd's was 0.4 to 1.6 times the measured one.", "The gradients are those of the magnetic state, whose order, uneven filling of the orbitals or slight distortion can give a site a gradient or an asymmetry that the structure's symmetry forbids. Where it makes a site's atoms differ, the largest is given. An NQR line leaves out the hyperfine field of that order, which would split it.", "Our tests had no ²H. Where water or a CH₃, NH₃ or NH₄ group turns, a measured coupling is an average, and can be far smaller.", "The remaining notes are on the crystal's structure and ground state.", "The gap in r²SCAN+rVV10 is typically 20 to 30% too narrow, by our tests.", "r²SCAN+rVV10 can choose the wrong magnetic order, or give one to a crystal that really has none."], "caution": "The crystal's structure or ground state is in some doubt; see the notes after the results.", "values": {"sites": {"Gd": {"Vzz_1e21_V_per_m2": 10.4, "asymmetry": 0.32, "isotope": "155Gd", "quadrupole_coupling_size_MHz": 320, "highest_NQR_line_MHz": 163}, "H1": {"Vzz_1e21_V_per_m2": 2.76, "asymmetry": 0.03, "isotope": "2H", "quadrupole_coupling_size_MHz": 0.191, "highest_NQR_line_MHz": 0.145}, "H2": {"Vzz_1e21_V_per_m2": 2.76, "asymmetry": 0.03, "isotope": "2H", "quadrupole_coupling_size_MHz": 0.191, "highest_NQR_line_MHz": 0.144}, "H3": {"Vzz_1e21_V_per_m2": 2.49, "asymmetry": 0.04, "isotope": "2H", "quadrupole_coupling_size_MHz": 0.172, "highest_NQR_line_MHz": 0.131}, "H4": {"Vzz_1e21_V_per_m2": 3.13, "asymmetry": 0.13, "isotope": "2H", "quadrupole_coupling_size_MHz": 0.216, "highest_NQR_line_MHz": 0.169}, "H5": {"Vzz_1e21_V_per_m2": 3.12, "asymmetry": 0.14, "isotope": "2H", "quadrupole_coupling_size_MHz": 0.216, "highest_NQR_line_MHz": 0.169}, "H6": {"Vzz_1e21_V_per_m2": 2.77, "asymmetry": 0.04, "isotope": "2H", "quadrupole_coupling_size_MHz": 0.191, "highest_NQR_line_MHz": 0.145}, "H7": {"Vzz_1e21_V_per_m2": 2.81, "asymmetry": 0.04, "isotope": "2H", "quadrupole_coupling_size_MHz": 0.194, "highest_NQR_line_MHz": 0.148}, "C1": {"Vzz_1e21_V_per_m2": 4.23, "asymmetry": 0.45}, "C2": {"Vzz_1e21_V_per_m2": 4.41, "asymmetry": 0.5}, "C3": {"Vzz_1e21_V_per_m2": 4.42, "asymmetry": 0.49}, "C4": {"Vzz_1e21_V_per_m2": 0.96, "asymmetry": 0.16}, "C5": {"Vzz_1e21_V_per_m2": 1.01, "asymmetry": 0.43}, "O1": {"Vzz_1e21_V_per_m2": -12.3, "asymmetry": 0.79, "Vzz_axis": "at 87° to the line to its nearest atom, an H", "isotope": "17O", "quadrupole_coupling_size_MHz": 7.64, "highest_NQR_line_MHz": 2.09}, "O2": {"Vzz_1e21_V_per_m2": -12.6, "asymmetry": 0.77, "Vzz_axis": "at 87° to the line to its nearest atom, an H", "isotope": "17O", "quadrupole_coupling_size_MHz": 7.82, "highest_NQR_line_MHz": 2.15}, "O3": {"Vzz_1e21_V_per_m2": -12.6, "asymmetry": 0.52, "Vzz_axis": "at 87° to its shortest bond (to C)", "isotope": "17O", "quadrupole_coupling_size_MHz": 7.8, "highest_NQR_line_MHz": 2.23}, "O4": {"Vzz_1e21_V_per_m2": -10.9, "asymmetry": 0.76, "Vzz_axis": "at 89° to its shortest bond (to C)", "isotope": "17O", "quadrupole_coupling_size_MHz": 6.76, "highest_NQR_line_MHz": 1.86}, "O5": {"Vzz_1e21_V_per_m2": -10.9, "asymmetry": 0.76, "Vzz_axis": "at 89° to its shortest bond (to C)", "isotope": "17O", "quadrupole_coupling_size_MHz": 6.74, "highest_NQR_line_MHz": 1.85}}}, "structure": {"cell": {"a": 7.668, "b": 6.57, "c": 9.851, "beta": 109.73}, "sites": [["Gd", "2e", -0.0088, 0.25, 0.2507], ["H", "2e", 0.3922, 0.25, 0.9645], ["H", "2e", 0.4132, 0.25, 0.74], ["H", "2e", 0.8918, 0.25, 0.7213], ["H", "4f", 0.2193, 0.6283, 0.5536], ["H", "4f", 0.21, 0.6283, 0.0563], ["H", "4f", 0.4567, 0.6135, 0.3478], ["H", "4f", 0.4743, 0.6138, 0.8805], ["C", "2e", 0.0448, 0.25, 0.7574], ["C", "2e", 0.2783, 0.25, 0.1306], ["C", "2e", 0.293, 0.25, 0.5148], ["C", "2e", 0.4425, 0.25, 0.0823], ["C", "2e", 0.4607, 0.25, 0.6471], ["O", "2e", 0.7987, 0.25, 0.3939], ["O", "2e", 0.8037, 0.25, 0.0053], ["O", "4f", 0.1266, 0.0813, 0.7769], ["O", "4f", 0.207, 0.0834, 0.1519], ["O", "4f", 0.2201, 0.0835, 0.457]], "relaxed_in": "r²SCAN+rVV10", "starting_structure": "a measured one from the Crystallography Open Database"}, "ground_state": {"method": "r²SCAN+rVV10", "program": "dft", "energy_above_hull_meV_per_atom": 74, "magnetic_order": "ferromagnetic", "kind_of_order_is_decided_in_this_method": false}, "notes_on_the_results": {"notes": ["By Löwdin's projections, O1's p orbital along the axis of Vzz holds 1.92 electrons, and the two across it 1.57 each on average; O2's p orbital along the axis of Vzz holds 1.92 electrons, and the two across it 1.57 each on average; O3's p orbital along the axis of Vzz holds 1.81 electrons, and the two across it 1.51 each on average. These counts move charge from anions to cations, so they compare only between sites with like neighbours, and to about 0.03 electron. In our tests such counts followed large changes of a gradient, but not always those of about 10%.", "The remaining notes are on the crystal's structure and ground state.", "Its volume ends 5% smaller than in the measured structure from which it began. The calculation leaves out thermal and zero-point expansion.", "The magnetic order is undecided, since the lowest states are too close to rank with confidence."]}, "run_times": {"this_property": ["r²SCAN+rVV10 single point with electric field gradients (50 atoms, 80 k-points, spin-polarised): 51 s on 16 vCPUs (AMD EPYC).", "r²SCAN+rVV10 single point (50 atoms, 80 k-points, spin-polarised): 61 s on 16 vCPUs (AMD EPYC).", "Together these used 30 vCPU-minutes."]}}